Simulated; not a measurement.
{"formula": "NaTlGaBr3", "space_group": "P2_1/m", "property": "orbital make-up of the electronic states", "method": {"name": "r²SCAN+rVV10, with Löwdin's projections of the states", "program": "our DFT code", "known_error": "In our tests on 61 crystals, our DFT code and VASP agreed within 0.05 eV on a centre and 1 point on a share nine times in ten, but another choice of orbitals often changes a share by 10 to 60% of itself, and typically moves a centre by 0.1 eV, or by 0.3 for an early metal's d and 0.7 for a metal's p."}, "notes": ["Our DFT code projects the states on free atoms' orbitals, made orthogonal by Löwdin's method, and our own script averages over energy, so counts and shares are approximate.", "A shell's centre is the mean energy of the middle 80% of its filled states, over all its element's atoms, and its marks are the means around their 10% and 90% points. Its count includes its share of the bonds, so a formally empty shell has one too.", "Energies are from the valence-band top, and states are counted down to −17 eV. A shell may have gaps between its marks, so its centre is a mean and needn't be a level. Weight in a distant band can pull a mark far out, and the centre too.", "The shares of the highest filled and the lowest empty state are means over any states that are degenerate with them. Those within 0.3 eV can differ, since a flatter band nearby can outweigh that state.", "The rest of the states lies in shells that aren't named, such as most elements' outer s, or in no orbital, as between the atoms. Most metals' empty p shells aren't projected on, so their neighbours' counts and shares take in part of that weight.", "These states are calculated without spin–orbit coupling, which would split Br 4p and Tl 6p.", "The remaining notes are on the crystal's structure and ground state.", "Without spin–orbit coupling, the gap in r²SCAN+rVV10 of a halide of Tl or Pb is typically about 10% too narrow."], "values": {"filled_shells": {"Tl 6s": {"electrons_per_atom": 1.9, "centre_eV": -4.85, "lower_mark_eV": -6.3, "upper_mark_eV": -1.9}, "Tl 6p": {"electrons_per_atom": 0.8, "centre_eV": null, "lower_mark_eV": null, "upper_mark_eV": -2.1}, "Ga 4s": {"electrons_per_atom": 1.5, "centre_eV": -4.78, "lower_mark_eV": -7.9, "upper_mark_eV": -0.5}, "Ga 4p": {"electrons_per_atom": 1.5, "centre_eV": null, "lower_mark_eV": null, "upper_mark_eV": -1.4}, "Br 4p": {"electrons_per_atom": 5.4, "centre_eV": -3.03, "lower_mark_eV": -4.7, "upper_mark_eV": -2.0}}, "shares_within_0.3_eV_of_the_valence_band_top_percent": {"Ga 4s": 40, "Br 4p": 33, "Ga 4p": 11, "Tl 6p": 7, "Tl 6s": 4, "the rest": 5}, "shares_within_0.3_eV_of_the_conduction_band_bottom_percent": {"Ga 4p": 58, "Tl 6p": 16, "Br 4p": 14, "Ga 4s": 2, "Tl 6s": 1, "the rest": 9}, "shares_of_the_highest_filled_state_percent": {"Ga 4s": 39, "Br 4p": 33, "Tl 6p": 8, "Ga 4p": 7, "Tl 6s": 7, "the rest": 5}, "shares_of_the_lowest_empty_state_percent": {"Ga 4p": 62, "Tl 6p": 16, "Br 4p": 11, "Tl 6s": 1, "Ga 4s": 1, "the rest": 9}}, "structure": {"cell": {"a": 8.358, "b": 4.171, "c": 10.816, "beta": 104.77}, "sites": [["Na", "2e", 0.1442, 0.25, 0.1497], ["Tl", "2e", 0.7512, 0.25, 0.2885], ["Ga", "2e", 0.6062, 0.25, 0.5443], ["Br", "2e", 0.1133, 0.25, 0.8806], ["Br", "2e", 0.1535, 0.25, 0.4249], ["Br", "2e", 0.5951, 0.25, 0.7792]], "relaxed_in": "r²SCAN+rVV10", "starting_structure": "a calculated one from the Alexandria database"}, "ground_state": {"method": "r²SCAN+rVV10", "program": "our DFT code", "energy_above_hull_meV_per_atom": 81, "magnetic_order": "none"}, "notes_on_the_results": {"notes": ["Part of Tl 6p lies far down, among the s bands, which pull its lower mark down to −15.2 eV, and can pull its centre too, which comes out at −5.15 eV, so neither is given as a value.", "Part of Ga 4p lies far down, among the s bands, which pull its lower mark down to −14.0 eV, and can pull its centre too, which comes out at −4.85 eV, so neither is given as a value."]}, "run_times": {"this_property": ["Our DFT code, r²SCAN+rVV10 single point with density of states (12 atoms, 54 k-points, 546-point k-mesh for the density of states): 28 s on 16 vCPUs (Intel Xeon)."]}}